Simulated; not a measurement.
{"formula": "Mg2PtZn", "space_group": "Pmmn", "property": "electric field gradients and quadrupole couplings", "method": {"name": "r²SCAN", "program": "dft", "known_error": "These runs use's own PAW data, which differ from the ground state's."}, "notes": ["The gradients are for atoms at rest. Vzz is the tensor's principal value of largest size. A coupling is the size of eQVzz/h, for the isotope's tabulated quadrupole moment Q (Stone, IAEA, INDC(NDS)-0833, 2021).", "Spin–orbit coupling is left out, which can move the gradients at and beside Pt. In our tests it moved some heavy elements' by next to nothing, and Bi's in Bi₂Se₃ by over half.", "We haven't compared a gradient at Pt with measurement, so the known error doesn't cover it."], "caution": "Some of these results are doubtful; see the notes after them.", "values": {"sites": {"Mg": {"Vzz_1e21_V_per_m2": 0.43, "asymmetry": 0.68, "isotope": "25Mg", "quadrupole_coupling_size_MHz": 2.06, "highest_NQR_line_MHz": 0.574}, "Pt": {"Vzz_1e21_V_per_m2": 6.33, "asymmetry": 0.28, "Vzz_axis": "along b (towards a neighbouring Zn)"}, "Zn": {"Vzz_1e21_V_per_m2": 2.15, "asymmetry": 0.33, "isotope": "67Zn", "quadrupole_coupling_size_MHz": 6.34, "highest_NQR_line_MHz": 1.86}}}, "structure": {"origin_choice": 2, "cell": {"a": 4.565, "b": 5.841, "c": 4.847}, "sites": [["Mg", "4e", 0.25, 0.0018, 0.1897], ["Pt", "2a", 0.25, 0.25, 0.6875], ["Zn", "2b", 0.25, 0.75, 0.6543]], "relaxed_in": "r²SCAN", "starting_structure": "a calculated one from the Alexandria database"}, "ground_state": {"method": "r²SCAN", "program": "dft", "energy_above_hull_meV_per_atom": 57, "magnetic_order": "none"}, "notes_on_the_results": {"notes": ["At Pt, a coarser mesh of k-points changes the gradient by 5%.", "By Löwdin's projections in the DFT code, Pt's d orbitals hold 9.46 electrons, and dxy + dx²−y² − (dxz + dyz)/2 − dz² is +0.02, with z along the axis of Vzz. These counts move charge from anions to cations, so they compare only between sites with like neighbours, and to about 0.03 electron. A positive imbalance makes Vzz more positive, but uneven p orbitals, which aren't counted, often outweigh it.", "The gradient at Pt is what is left of large parts that cancel.", "At Mg and Zn, a coarser mesh of k-points may change the gradient by up to a quarter, or by 0.04 × 10²¹ V/m² where it is small.", "The remaining notes are on the crystal's structure and ground state.", "The crystal lies 57 meV per atom above another structure of this formula, one built by analogy with a form of Mg₂RhZn, in space group Cmcm."]}, "run_times": {"this_property": ["r²SCAN single point with electric field gradients (8 atoms, 3,080 k-points): 2.0 min on 4 vCPUs (Intel Xeon).", "r²SCAN single point with electric field gradients on a coarser k-mesh as a check (8 atoms, 1,440 k-points): 19 s on 4 vCPUs (Intel Xeon).", "r²SCAN single point (8 atoms, 672 k-points): 40 s on 4 vCPUs (Intel Xeon).", "Together these used 12 vCPU-minutes."]}}